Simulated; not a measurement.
{"formula": "HgHfS2", "space_group": "R3m", "property": "refractive index and optical absorption", "method": {"name": "r²SCAN+rVV10 by independent particles, moved to HSE06's gap, without excitons, local fields, phonons or spin–orbit coupling", "program": "dft", "known_error": "In our tests on 54 crystals with direct gaps over 1.2 eV, it missed the refractive index measured below the gap by 3% on average, while Abbe numbers were about a quarter too high, and absorption near the edge was often only half the measured."}, "notes": ["If p, d or f levels of Hg form a band edge, spin–orbit coupling mixes them, which can brighten a weak or forbidden transition, though not one that parity forbids.", "Coordinates of k are in the reciprocal axes of the conventional cell."], "caution": "Some of these results are doubtful; see the notes after them.", "structure": {"cell": {"a": 3.598, "c": 26.434}, "sites": [["Hg", "3a", 0, 0, 0], ["Hf", "3a", 0, 0, 0.1688], ["S", "3a", 0, 0, 0.5572], ["S", "3a", 0, 0, 0.7803]], "relaxed_in": "r²SCAN+rVV10", "starting_structure": "a calculated one from the Alexandria database"}, "values": {"refractive_index_at_long_wavelengths": 3.19, "electronic_permittivity": 10.2, "refractive_index_at_589_nm": 3.28, "refractive_index_at_589_nm_by_polarisation": {"across c": 3.46, "along c": 2.89}, "birefringence_at_long_wavelengths": 0.26, "birefringence_at_589_nm": 0.569, "abbe_number": null, "onset_of_direct_absorption_at_1_per_μm_eV": 0.76, "onset_above_band_gap_eV": 0.35, "onset_of_direct_absorption_at_10_per_μm_eV": 2.29, "direct_absorption_at_589_nm_per_μm": 7.0, "efficiency_of_an_ideal_solar_cell_0.5_μm_thick_by_direct_absorption_percent": 8.3}, "ground_state": {"method": "r²SCAN+rVV10", "program": "dft", "energy_above_hull_meV_per_atom": 47, "magnetic_order": "none"}, "notes_on_the_results": {"notes": ["Every transition is moved up by 0.19 eV, which makes the least direct gap 0.76 eV, as in HSE06. The band gap in HSE06 is 0.41 eV, and without phonons nothing is absorbed between the two.", "The transition across r²SCAN+rVV10's least direct gap, at the zone-boundary point k = (0, 0.5, 1), is weak: its Kane energy 2|p|²/m is 0.88 eV, as a mean over polarisations (0.99 across c and 0.67 along c). The first transition at that point whose mean Kane energy is 1 eV or more lies 1.98 eV higher.", "The polarisations' onsets lie close together: their spread, from where one reaches 1 per μm to where all do, is 0.01 eV.", "Up to 8 eV, the mean ε₂, smoothed by 0.1 eV, has peaks of 3.4 at 1.0 eV, 21 at 3.1 eV, 8.8 at 6.4 eV and 6.9 at 7.3 eV.", "Light of 589 nm lies above the direct gap, so the index there is the real part of a complex one, which we haven't tested and which can change fast with the wavelength. The mean index rises by 0.4994 from 656 to 486 nm, for an Abbe number of 4.6, which doesn't count, since the crystal absorbs at or near those wavelengths.", "Sunlight (AM1.5G) offers 66.9 mA/cm² above the band gap of 0.41 eV, of which a film 500 nm thick on a mirror, with no reflection at its front, absorbs 56.4 by direct transitions. With only the radiative loss of a perfect absorber with that gap, a film's efficiency would be 8.3%.", "The onsets share the error of HSE06's gap. In our tests on 27 semiconductors to which it gave under 1 eV, HSE06 missed the measured gap by 0.2 eV on average.", "The remaining notes are on the crystal's structure and ground state.", "The crystal's relaxation began in space group Cm with 4 atoms in the primitive cell, and ended within 0.03 Å of the higher symmetry of space group R3m.", "The crystal's strongest bonds, judged by their lengths, formed layers before its relaxation, and now form a three-dimensional network.", "In r²SCAN+rVV10, a gap as narrow as this crystal's is often half the real one, or less."]}, "run_times": {"this_property": ["HSE06 single point with band energies, 3 runs (4 atoms, 192 k-points): from 30 s (bands at 1 k-point) to 81 s (bands at 3 k-points) on 16 vCPUs (Intel Xeon), summing to 2.8 min.", "r²SCAN+rVV10 single point with independent-particle optics (4 atoms, 300 k-points, 53 bands, k·p interpolation between the k-points): 72 s on 4 vCPUs (Intel Xeon).", "r²SCAN+rVV10 single point with independent-particle optics (4 atoms, 300 k-points, 1 k-point for the optics, 12 empty bands): 40 s on 4 vCPUs (Intel Xeon).", "Together these used 53 vCPU-minutes."]}}